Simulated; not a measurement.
{"formula": "Co3Ir5", "space_group": "Cmmm", "property": "magnetic ground state among collinear orders", "method": {"name": "r²SCAN", "program": "dft", "known_error": "On metals of V to Ni other than oxides and halides in our tests, it told rightly whether a magnet has a net moment or is an antiferromagnet in 82 of 96, made strong magnets' net moments 14% too large on average, and gave moments to 13 of 22 that have no magnetic order. Its competing phases and elements may have used one too. Put on one zero, their energies agreed within 0.13 meV per atom in nine of ten, but about one magnetic run in fifty ended in another state."}, "notes": ["The moments are spins alone, and a site's is that within a sphere whose radius is about 0.4 of its atom's shortest bond.", "A label such as Co1 counts that element's sites, in the structure's order.", "The values with spin–orbit coupling rest on a further run, with no atom moved and the spins started along c. All the others leave it out.", "r²SCAN puts the magnetic metals Cr, Fe and Co too low in energy beside many of their compounds, so one that has been made can seem unstable, most of all where that element is among its competing phases.", "Plain r²SCAN's moments in the antiferromagnetic metals that we tested were about right where the measured ones are large, but 1 to 2 μB too high where those are about 2 μB or less. Plain r²SCAN also gives moments, small or large, to many metals that have no magnetic order."], "caution": "Some of these results are doubtful; see the notes after them.", "structure": {"cell": {"a": 7.336, "b": 7.609, "c": 3.774}, "sites": [["Co", "2a", 0, 0, 0], ["Co", "4j", 0, 0.256, 0.5], ["Ir", "2b", 0.5, 0, 0], ["Ir", "4e", 0.25, 0.25, 0], ["Ir", "4h", 0.2423, 0, 0.5]], "relaxed_in": "r²SCAN", "starting_structure": "a calculated one from the Alexandria database"}, "values": {"magnetic_order": "antiferromagnetic", "kind_of_order_is_decided_in_this_method": true, "net_moment_μB_per_formula_unit": 0.0, "site_moments_μB": {"Co1": [2.05, -2.05], "Co2": [1.99, -1.99], "Ir1": [0.08, -0.08]}, "with_spin_orbit": {"sizes_of_spin_moments_μB": {"Co": 1.98}}, "without_it_on_the_same_k_points": {"sizes_of_spin_moments_μB": {"Co": 2.01}}, "list_of_orders": [{"order": "the ground state's order (spins opposed in half of the Co1–Co2 pairs at 2.64 Å, none of the Co2–Co2 pairs at 3.71 Å, all at 3.73 Å, all of the Co1–Co1 pairs at 3.75 Å and all of the Co2–Co2 pairs at 3.75 Å)", "energy_meV_per_magnetic_atom": -22}, {"order": "spins opposed in none of the Co1–Co2 pairs at 2.64 Å, half of the Co2–Co2 pairs at 3.71 Å, none at 3.73 Å, none of the Co1–Co1 pairs at 3.75 Å and none of the Co2–Co2 pairs at 3.75 Å", "energy_meV_per_magnetic_atom": -9.3}, {"order": "spins opposed in none of the Co1–Co2 pairs at 2.64 Å, all of the Co2–Co2 pairs at 3.71 Å, none at 3.73 Å, none of the Co1–Co1 pairs at 3.75 Å and none of the Co2–Co2 pairs at 3.75 Å", "energy_meV_per_magnetic_atom": -7.2}, {"order": "parallel spins", "energy_meV_per_magnetic_atom": 0}, {"order": "spins opposed in all of the Co1–Co2 pairs at 2.64 Å, all of the Co2–Co2 pairs at 3.71 Å, none at 3.73 Å, none of the Co1–Co1 pairs at 3.75 Å and none of the Co2–Co2 pairs at 3.75 Å", "energy_meV_per_magnetic_atom": 7.1}]}, "ground_state": {"method": "r²SCAN", "program": "dft", "energy_above_hull_meV_per_atom": 61}, "notes_on_the_results": {"notes": ["By their coarse meshes of k-points, the list's energies can be several meV off.", "Another structure of this formula, one from Alexandria in space group C2/c, lies 18 meV per atom below the crystal.", "Spins are opposed in half of the Co1–Co2 pairs at 2.71 Å and in none of the Co2–Co2 pairs at 3.67 Å.", "This is the lowest state found from 16 collinear starts. The list's distances and energies, per Co, are from rougher runs with fewer k-points, on the structure relaxed from parallel spins. With the two compared states relaxed and with the full k-points, this state lies 35 meV per Co below parallel spins. The list leaves out further states, from +3.4 up.", "In its magnetic order, a distortion shifts atoms by up to 0.02 Å, which is averaged out in the structure that is given."]}}